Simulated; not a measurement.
{"formula": "YSnF7", "space_group": "P2_1/c", "property": "lattice thermal conductivity", "of": {"temperature_K": 300}, "method": {"name": "the phonons' Boltzmann equation with three-phonon, four-phonon and isotope scattering, and wave-like tunnelling between branches, on forces from r²SCAN", "program": "The DFT code, phono3py 4.13 and FourPhonon 1.3, with our own scripts for the force constants", "known_error": "In our test of r²SCAN near 300 K on 44 crystals that are bonded in three dimensions, it lay typically 13% above single crystals' measured values and 50% above polycrystals', and one in ten was off by a factor of 2."}, "notes": ["The crystal is taken as perfectly ordered, and any mixing of its elements on one kind of site, as in a solid solution, would usually lower the conductivity, and greatly if their masses differ widely.", "The conductivity is a mean over directions, for the perfect lattice as it is at 0 K, whether or not that survives to this temperature.", "The force constants were fitted to the forces in 70 randomly displaced supercells, with Born charges found by perturbation theory with r²SCAN.", "The strongest bonds set the cubic forces' share, which says little of a loosely held atom.", "The carriers' medians are weighted by the heat that each mode carries, and that of the free path needn't be the product of the other two. These medians follow whichever modes still carry the heat, so more scattering can raise them.", "Branches are counted from the lowest at each wavevector.", "The phonons' mesh has 135 wavevectors, and a listed mode's share of the heat is that of all its equivalent wavevectors together. The modes nearest Γ also stand for the longer waves that the mesh misses, so their shares, and those of the lowest frequencies, depend on the mesh.", "Tunnelling between branches is in the conductivity, and is left out of the shares of the heat and of the medians.", "The grains' walls are taken to scatter every phonon. The values by axis within one grain have the bulk crystal's tunnelling.", "An element's sites are numbered in the order in which the structure lists them.", "Wavevectors q are in the reciprocal axes of the conventional cell.", "The values leave out spin–orbit coupling.", "The remaining notes are on the crystal's structure and ground state.", "The gap of a halide in r²SCAN is typically 25 to 35% too narrow, by our tests."], "structure": {"cell": {"a": 8.868, "b": 5.563, "c": 11.966, "beta": 117.62}, "sites": [["Y", "4e", 0.1866, 0.2416, 0.2654], ["Sn", "4e", 0.2719, 0.7433, 0.0431], ["F", "4e", 0.0226, 0.7415, 0.9462], ["F", "4e", 0.0327, 0.5864, 0.7332], ["F", "4e", 0.2558, 0.5448, 0.1741], ["F", "4e", 0.2723, 0.0252, 0.1426], ["F", "4e", 0.2782, 0.055, 0.4553], ["F", "4e", 0.2908, 0.5492, 0.4171], ["F", "4e", 0.479, 0.2268, 0.3605]], "relaxed_in": "r²SCAN", "starting_structure": "a calculated one from the Materials Project"}, "values": {"conductivity_W_per_m_K": 2.4, "conductivity_by_axis_W_per_m_K": {"a": 2.4, "b": 2.3, "c": 2.5}, "isotopically_pure_conductivity_W_per_m_K": 2.4, "conductivity_in_100_nm_grains_W_per_m_K": 1.9, "conductivity_by_axis_within_one_100_nm_grain_W_per_m_K": {"a": 1.9, "b": 1.9, "c": 2.0}, "frequency_below_which_heat_is_carried_in_100_nm_grains_cm-1": {"50%": 50, "90%": 202}, "percent_of_heat_by_the_lowest_three_branches_in_100_nm_grains": 67, "lattice_thermal_diffusivity_mm2_per_s": 0.99, "isochoric_heat_capacity_MJ_per_m3_K": 2.39, "heat_carriers": {"median_free_path_nm": 23, "median_speed_km_per_s": 2.9, "median_lifetime_ps": 7.2, "percent_of_heat_capacity_that_carries_half_the_heat": 0.49}, "frequency_below_which_heat_is_carried_cm-1": {"50%": 44, "90%": 159}, "percent_of_heat_by_frequency_cm-1": {"0 to 50": 60, "50 to 100": 24, "100 to 150": 6, "150 to 200": 3, "200 to 250": 2, "250 to 300": 1, "over 300": 4}, "percent_of_heat_by_branch": {"1": 36, "2": 26, "3": 13, "4": 2, "5": 1, "6": 1, "7 to 108": 21}, "modes_that_carry_the_most_heat": [{"branch": 1, "at": "q = (1/5, 1/9, −1/3)", "equivalent_wavevectors": 4, "frequency_cm-1": 27, "speed_km_per_s": 3.5, "lifetime_ps": 20, "percent_of_heat": 5.4}, {"branch": 1, "at": "q = (1/5, 1/9, 0)", "equivalent_wavevectors": 4, "frequency_cm-1": 30, "speed_km_per_s": 3.6, "lifetime_ps": 15, "percent_of_heat": 3.8}, {"branch": 2, "at": "q = (1/5, 1/9, 0)", "equivalent_wavevectors": 4, "frequency_cm-1": 35, "speed_km_per_s": 4.0, "lifetime_ps": 11, "percent_of_heat": 3.4}, {"branch": 1, "at": "q = (0, 1/9, 0)", "equivalent_wavevectors": 2, "frequency_cm-1": 17, "speed_km_per_s": 2.6, "lifetime_ps": 53, "percent_of_heat": 3.3}, {"branch": 2, "at": "q = (0, 1/9, 1/3)", "equivalent_wavevectors": 4, "frequency_cm-1": 42, "speed_km_per_s": 3.9, "lifetime_ps": 9.5, "percent_of_heat": 3.2}, {"branch": 1, "at": "q = (1/5, 0, −1/3)", "equivalent_wavevectors": 2, "frequency_cm-1": 27, "speed_km_per_s": 3.3, "lifetime_ps": 20, "percent_of_heat": 3.0}, {"branch": 1, "at": "q = (0, 1/9, 1/3)", "equivalent_wavevectors": 4, "frequency_cm-1": 29, "speed_km_per_s": 3.0, "lifetime_ps": 15, "percent_of_heat": 2.9}, {"branch": 2, "at": "q = (1/5, 1/9, −1/3)", "equivalent_wavevectors": 4, "frequency_cm-1": 32, "speed_km_per_s": 2.9, "lifetime_ps": 14, "percent_of_heat": 2.7}], "heat_capacity_weighted_anharmonic_linewidth_percent_of_frequency": 3.0, "cubic_forces_at_classical_thermal_displacements_percent_of_harmonic": 18, "four_phonon_percent_of_heat_carrying_phonons_scattering": 13, "tunnelling_percent_of_conductivity": 24}, "ground_state": {"method": "r²SCAN", "program": "dft", "energy_above_hull_meV_per_atom": 0, "magnetic_order": "none"}, "notes_on_the_results": {"notes": ["The conductivity would be 12% higher without four-phonon scattering, and unchanged in the relaxation-time approximation.", "Our own correction for the longest sound waves, which phono3py's mesh samples poorly, gives 14% of the conductivity.", "Tunnelling isn't calculated again for the mean values without four-phonon scattering, with one isotope of each element and in grains, but is held at 0.57 W/(m K).", "By the fitted force constants, the lowest optical mode at Γ is 60 cm⁻¹, with 83% of its kinetic energy on F (31% on F5 and 19% on F6) and 10% on Y; and the lowest mode of the waves that double the cell, at q = (1/2, 0, 0), is 41 cm⁻¹, moving the atoms mostly along b, with 37% of its kinetic energy on F, 35% on Sn and 28% on Y.", "A separate calculation of its harmonic spectrum, by frozen waves, found no imaginary mode at its own wavevectors."]}, "run_times": {"this_property": ["Drawing of randomly displaced supercells: 4 s on 4 vCPUs (AMD EPYC).", "r²SCAN single point, 74 runs: from 10 s (108 atoms, 2 k-points) to 71 s (180 atoms, 6 k-points) on 16 vCPUs (AMD EPYC), summing to 34 min.", "r²SCAN DFPT permittivity and Born charges with their ground state (36 atoms, 24 k-points, further k-points of its own for the field's response): 40 s on 16 vCPUs (AMD EPYC).", "phono3py and FourPhonon, phonon Boltzmann transport with three-phonon scattering and randomly sampled four-phonon processes, after a fit of force constants to given forces (36 atoms, 135 three-phonon q-points): 13 min on 16 vCPUs (Intel Xeon).", "Together these used 13 vCPU-hours."]}}